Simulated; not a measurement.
{"formula": "CaFe2(PO4)2(OH)", "space_group": "Pbam", "property": "refractive index and optical absorption", "method": {"name": "r²SCAN+U by independent particles, moved to HSE06's gap, without excitons, local fields, phonons or spin–orbit coupling", "program": "dft", "known_error": "We have no test on magnets, and in our tests on 54 other crystals with direct gaps over 1.2 eV, it missed the refractive index measured below the gap by 3% on average."}, "notes": ["In a magnet one shift for all transitions is crude, and those within an ion's own shell, which colour many such crystals, are missing.", "The onsets share the error of HSE06's gap. In our tests on 44 magnetic insulators of 3d metals, HSE06 missed the measured gap, mostly an edge of absorption, by 0.7 eV on average, and was usually too wide.", "The remaining notes are on the crystal's structure and ground state.", "In our tests on oxides, the gap in r²SCAN with a U missed measured ones by 0.5 eV on average, and was about as often too wide as too narrow.", "r²SCAN+U can choose the wrong magnetic order, or give one to a crystal that really has none."], "structure": {"cell": {"a": 9.552, "b": 10.821, "c": 6.421}, "sites": [["Ca", "4g", 0.0768, 0.2645, 0], ["Fe", "4e", 0, 0, 0.2624], ["Fe", "4h", 0.1608, 0.4447, 0.5], ["H", "4h", 0.1758, 0.118, 0.5], ["P", "4g", 0.2048, 0.5222, 0], ["P", "4h", 0.0877, 0.7554, 0.5], ["O", "4g", 0.1322, 0.0349, 0], ["O", "4g", 0.1475, 0.6517, 0], ["O", "4h", 0.0502, 0.615, 0.5], ["O", "4h", 0.1606, 0.0285, 0.5], ["O", "4h", 0.2524, 0.2736, 0.5], ["O", "8i", 0.0229, 0.8139, 0.3041], ["O", "8i", 0.1584, 0.4411, 0.1873]], "relaxed_in": "r²SCAN+U (U = 2.5 eV on Fe)", "starting_structure": "a measured one from the Crystallography Open Database"}, "values": {"refractive_index_at_long_wavelengths": 1.82, "electronic_permittivity": 3.32, "refractive_index_at_589_nm": 1.9, "refractive_index_at_589_nm_by_polarisation": {"along a": 1.96, "along b": 1.87, "along c": 1.87}, "birefringence_at_long_wavelengths": 0.033, "birefringence_at_589_nm": 0.096, "abbe_number": null, "onset_of_direct_absorption_at_1_per_μm_eV": 2.59, "onset_above_band_gap_eV": 1.48, "onset_of_direct_absorption_at_10_per_μm_eV": 2.78, "direct_absorption_at_589_nm_per_μm": 0, "efficiency_of_an_ideal_solar_cell_0.5_μm_thick_by_direct_absorption_percent": 6.0}, "ground_state": {"method": "r²SCAN+U", "program": "dft", "energy_above_hull_meV_per_atom": 0, "magnetic_order": "antiferromagnetic"}, "notes_on_the_results": {"notes": ["Every transition is moved up by 0.46 eV, which makes the least direct gap 1.11 eV, as in HSE06. That is also its band gap.", "The transition across r²SCAN+U's least direct gap is forbidden or nearly so: its Kane energy 2|p|²/m is under 0.01 eV. No transition at that point up to 3.0 eV higher has a mean Kane energy of 1 eV.", "Direct absorption that is under 1 per μm, but can still matter in a thick piece, begins at the least direct gap of 1.11 eV.", "Some polarisation reaches 1 per μm at 1.23 eV, and each has done so by 2.60 eV. But they don't all reach it at once until 2.77 eV. By axis, it is first reached at 2.58 eV along a, 2.59 eV along b and 1.23 eV along c.", "Up to 8 eV, the mean ε₂, smoothed by 0.1 eV, has peaks of 1.4 at 2.9 eV, 1.1 at 3.8 eV, 1.2 at 4.7 eV and 0.86 at 7.1 eV.", "The mean index rises by 0.1807 from 656 to 486 nm, for an Abbe number of 5.0, which doesn't count, since the crystal absorbs at or near those wavelengths.", "Sunlight (AM1.5G) offers 44.1 mA/cm² above the band gap of 1.11 eV, of which a film 500 nm thick on a mirror, with no reflection at its front, absorbs 8.4. With only the radiative loss of a perfect absorber with that gap, a film's efficiency would be 6.0%."]}, "run_times": {"this_property": ["HSE06 single point, 2 runs (120 atoms, 4 k-points, spin-polarised): 2.6 to 2.9 min each on 32 vCPUs (AMD EPYC).", "PBEsol+U single point, 2 runs (120 atoms, 4 k-points, spin-polarised): 21 to 39 s each on 16 vCPUs (AMD EPYC).", "PBEsol+U search for the lowest filling of the orbitals (120 atoms, 4 k-points, spin-polarised, light settings): 8.2 min on 16 vCPUs (AMD EPYC).", "r²SCAN+U single point with independent-particle optics (120 atoms, 36 k-points, 855 bands, k·p interpolation between the k-points, spin-polarised): 14 min on 16 vCPUs (AMD EPYC).", "r²SCAN+U single point with independent-particle optics (120 atoms, 36 k-points, 1 k-point for the optics, 265 empty bands, spin-polarised): 56 min on 16 vCPUs (AMD EPYC).", "Together these used 24 vCPU-hours."]}}